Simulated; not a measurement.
{"formula": "Ga4AlSb5", "space_group": "R3m", "property": "point defect", "of": {"defect": "C on Sb's site", "site": ["Sb", "3a", 0, 0, 0.8504]}, "method": {"name": "r²SCAN+rVV10 supercell at one k-point, searched from several starting structures in PBEsol, corrected for its size, and set against HSE06's band edges", "program": "VASP 6.6.1, with our DFT code for the band edges and the permittivity, and pydefect 0.10.1 for the correction", "known_error": "Twenty-four acceptors' levels were 0.26 eV from measured ones on average, and mostly too deep; formation energies were 0.5 eV off for Schottky and Frenkel pairs, nearly all in halides, and a like calculation of neutral oxygen vacancies was 0.8 eV off."}, "notes": ["Charges from +1 to −1 were calculated, in a supercell of 70 atoms whose images lie 11.4 Å apart. There, at one mean-value k-point, away from Γ, VASP relaxed twelve defect structures with PBEsol, and then, with r²SCAN+rVV10, the best at each charge that the defect held. A relaxation stops, often at its first step in the second functional, once it is predicted to gain under 4 meV more in the first or 8 meV in the second, and that gain is counted. One that runs out of steps may have up to 50 meV left. The size correction (after Kumagai and Oba) uses a static permittivity of 15.0 to 15.2 by axis. Of three sites it is on the one that is lowest at a charge of −1, by 0.22 and 0.22 eV in PBEsol. Its other charges were started only there, and on another site its levels may differ. Of the five sites that Sb has, only three were calculated.", "Only the nearest neighbours are listed, so longer bonds may be left out.", "The remaining notes are on the crystal's structure and ground state.", "Without spin–orbit coupling, a narrow gap in r²SCAN+rVV10 of a compound of Sb, Te, Hg or Tl can be too wide as well as too narrow.", "With spin–orbit coupling a gap in r²SCAN+rVV10 is usually too narrow, so it needn't be nearer the real one than the gap without."], "caution": "Some of these results are doubtful; see the notes after them.", "values": {"host_band_gap_eV": 0.96, "stable_charges": [0, -1], "transition_levels": [{"charges": "0/-1", "above_valence_band_eV": 0.02, "below_conduction_band_eV": 0.94, "kind": "shallow acceptor"}], "formation_energy_with_fermi_level_at_valence_band_top_eV": {"0": 2.6, "-1": 2.62}, "formation_energy_with_fermi_level_in_mid_gap_eV": 2.14, "growth_for_these_energies": {"favours_the_defect": "most", "chemical_potentials_from_elements_at_0_K_eV": {"C": 0.0, "Sb": -0.08}, "in_equilibrium_with": ["elemental C", "solid AlSb from the Materials Project", "solid Al₄C₃ from the Materials Project"]}}, "structure": {"cell": {"a": 4.325, "c": 52.961}, "sites": [["Ga", "3a", 0, 0, 0], ["Ga", "3a", 0, 0, 0.2004], ["Ga", "3a", 0, 0, 0.3998], ["Ga", "3a", 0, 0, 0.6002], ["Al", "3a", 0, 0, 0.8], ["Sb", "3a", 0, 0, 0.0499], ["Sb", "3a", 0, 0, 0.2503], ["Sb", "3a", 0, 0, 0.4498], ["Sb", "3a", 0, 0, 0.6501], ["Sb", "3a", 0, 0, 0.8504]], "relaxed_in": "r²SCAN+rVV10", "starting_structure": "a guess, made by putting other elements into another crystal's structure, and relaxing or resizing it with learned potentials"}, "ground_state": {"method": "r²SCAN+rVV10", "program": "our DFT code", "energy_above_hull_meV_per_atom": 1, "magnetic_order": "none"}, "notes_on_the_results": {"notes": ["Aligned by the mean electrostatic potential, HSE06's valence-band top lies 0.15 eV below r²SCAN+rVV10's, and its conduction-band bottom 0.21 eV above r²SCAN+rVV10's, whose gap is 0.60 eV with the supercell's settings. These values leave out spin–orbit coupling, which narrows the ground state's gap by 0.21 eV. Unless it is said below, a deep level stays put while those edges move, so its depth changes by that edge's shift.", "The level (0/−1) is shallow: no deeper state of its hole was found by a search that began in PBEsol, and a hydrogen-like model with a calculated band mass of 0.31 free-electron masses binds it by roughly 0.019 eV.", "At a charge of −1, it has 1 Al at 2.03 Å and 3 Ga at 2.06 to 2.10 Å, where Sb had 3 Ga at 2.65 Å and 1 Al at 2.67 Å.", "With the Fermi level at the valence-band top, the formation energy is 5.50 eV at a charge of +1. By these runs that charge is never stable, and in a larger cell the defect may not keep it."]}, "run_times": {"this_property": ["Our DFT code, r²SCAN single point, 2 runs (10 atoms): 9 s (49 k-points) and 15 s (169 k-points) on 4 vCPUs (AMD EPYC).", "Our DFT code, r²SCAN single point with band energies, 3 runs (10 atoms, 100 k-points): from 14 s (bands at 7 k-points) to 27 s (bands at 55 k-points) on 4 vCPUs (AMD EPYC), summing to 57 s.", "Our DFT code, HSE06 single point with band energies (10 atoms, 64 k-points, bands at 2 k-points): 2.0 min on 16 vCPUs (AMD EPYC).", "Our DFT code, r²SCAN DFPT Γ-point phonons, permittivity and Born charges with their ground state (10 atoms, 169 k-points, further k-points of its own for the field's response): 4.4 min on 16 vCPUs (AMD EPYC).", "pydefect, finite-size charge corrections, 11 runs: 2 to 3 s each on 4 vCPUs (AMD EPYC), summing to 24 s.", "Its runs, timed or not, include those on the perfect crystal, and any on an element, but not those behind its hull of competing phases."]}}